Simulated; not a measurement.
{"formula": "CoIn5", "space_group": "I4/mcm", "property": "electric field gradients and quadrupole couplings", "method": {"name": "r²SCAN", "program": "dft", "known_error": "In our tests on 74 crystals, none a known magnet or with a U, 83 quadrupole couplings lay typically 10% from the measured ones, but small ones can be far off, and in four salts with nearly degenerate d orbitals Fe's Mössbauer splittings were mostly 1.6 to 3 times too large."}, "notes": ["The gradients are for atoms at rest. Vzz is the tensor's principal value of largest size. A coupling is the size of eQVzz/h, for the isotope's tabulated quadrupole moment Q (Stone, IAEA, INDC(NDS)-0833, 2021). A site's number counts its element's sites in the structure's order.", "Spin–orbit coupling is left out, which can move the gradients at and beside In. In our tests it moved some heavy elements' by next to nothing, and Bi's in Bi₂Se₃ by over half.", "The gradients are those of the magnetic state, whose order, uneven filling of the orbitals or slight distortion can give a site a gradient or an asymmetry that the structure's symmetry forbids. Where it makes a site's atoms differ, the largest is given. An NQR line leaves out the hyperfine field of that order, which would split it.", "The remaining notes are on the crystal's structure and ground state.", "r²SCAN puts the magnetic metals Cr, Fe and Co too low in energy beside many of their compounds, so one that has been made can seem unstable, most of all where that element is among its competing phases."], "caution": "Some of these results are doubtful; see the notes after them.", "structure": {"cell": {"a": 7.08, "c": 10.592}, "sites": [["Co", "4a", 0, 0, 0.25], ["In", "4c", 0, 0, 0], ["In", "16l", 0.1552, 0.6552, 0.1447]], "relaxed_in": "r²SCAN", "starting_structure": "a guess, made by putting other elements into a structure that a learned potential had relaxed, and scaling its cell"}, "values": {"sites": {"Co": {"Vzz_1e21_V_per_m2": -1.46, "asymmetry": 0.0, "isotope": "59Co", "quadrupole_coupling_size_MHz": 14.8, "highest_NQR_line_MHz": 3.17}, "In1": {"Vzz_1e21_V_per_m2": -19.8, "asymmetry": 0.0, "Vzz_axis": "along c (towards a neighbouring Co)", "isotope": "115In", "quadrupole_coupling_size_MHz": 370, "highest_NQR_line_MHz": 61.6}, "In2": {"Vzz_1e21_V_per_m2": 7.3, "asymmetry": 0.06, "Vzz_axis": "at 83° to its shortest bond (to Co)", "isotope": "115In", "quadrupole_coupling_size_MHz": 136, "highest_NQR_line_MHz": 22.7}}}, "ground_state": {"method": "r²SCAN", "program": "dft", "energy_above_hull_meV_per_atom": 56, "magnetic_order": "antiferromagnetic"}, "notes_on_the_results": {"notes": ["By Löwdin's projections, In1's p orbital along the axis of Vzz holds 0.84 electrons, and the two across it 0.60 each on average; In2's p orbital along the axis of Vzz holds 0.58 electrons, and the two across it 0.69 each on average. These counts move charge from anions to cations, so they compare only between sites with like neighbours, and to about 0.03 electron. In our tests such counts followed large changes of a gradient, but not always those of about 10%.", "At Co, a coarser mesh of k-points may change the gradient by up to a quarter, or by 0.04 × 10²¹ V/m² where it is small.", "The remaining notes are on the crystal's structure and ground state.", "Only some starts reach its moments, and DFT often gives such a metal moments that the real one lacks, so this one's may not be real."]}, "run_times": {"this_property": ["r²SCAN single point with electric field gradients, 2 runs (24 atoms, spin-polarised): 48 s (245 k-points) and 1.8 min (384 k-points) on 16 vCPUs (AMD EPYC).", "r²SCAN single point (24 atoms, 245 k-points, spin-polarised): 68 s on 16 vCPUs (AMD EPYC).", "Together these used 60 vCPU-minutes."]}}